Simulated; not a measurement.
{"reaction": "Ta(NtBu)I3 → Ta(NtBu)I2 + I", "what": "Loss of I from (tert-butylimido)triiodotantalum as a radical, in the gas", "ligands": {"NtBu": "tert-butylimido"}, "about": "Each species is calculated as one uncharged molecule in vacuum, in its lowest form found, whatever its form in a real solid, liquid or vapour. Molecules are chosen to fill series, and some have never been made.", "series": ["Loss of I from M(NtBu)I3 as a radical, in the gas", "Loss of X from Ta(NtBu)X3 as a radical, in the gas", "Loss of I from TaI3Z (Z doubly bound) as a radical, in the gas"], "method": {"program": "The DFT code, in Gaussian basis sets, with all electrons and scalar relativity (X2C).", "structures": "Shapes, conformers and spins were searched with the learned potential OrbMol-v2. The lowest few of each spin were then relaxed in PBE0-D3(BJ), which also gave the harmonic vibrations. That used x2c-TZVPPall on C and H, and the energies' basis on other atoms.", "energies": "Single points on those structures, each with a search for lower electronic states, in x2c-TZVPPall (quadruple zeta from K on) with added diffuse functions, and with no counterpoise correction. Open shells are unrestricted, and so is a singlet where that lowers it. Each species has the spin that is lowest in ωB97M-V, which is the main method. ωB97M(2) is a double hybrid. Its second-order term can fail badly for a partly filled d shell, above all in the first row.", "CCSD(T)": "On restricted Hartree–Fock orbitals, in x2c-TZVPPall, plus MP2's change on going to x2c-QZVPPall with added diffuse functions. Hf to Hg instead have cc-pwCVTZ-PP and cc-pwCVQZ-PP, with core potentials. The valence is correlated, with any shells just under it, and the rest is frozen. It isn't extrapolated to a complete basis.", "thermal_terms": "An ideal gas at 1 bar, of rigid rotors with PBE0-D3(BJ)'s unscaled harmonic vibrations. The entropy of modes under about 100 cm⁻¹ is damped by Grimme's formula. Only one conformer counts, so entropies and free energies of floppy molecules are rough. All the methods share these terms, and the spin–orbit shift.", "charges_and_bond_orders": "Intrinsic charges and spin populations come from the DFT code's own form of intrinsic atomic orbitals, and bond orders are Wiberg–Mayer indices in similar orbitals.", "spin_orbit_coupling": "Its shift is that of self-consistent two-component PBE0, in a triple-zeta basis with spin–orbit core potentials on heavy atoms. A light degenerate radical has its first-order lowering instead, and a free F, Cl or Br atom has its hydride's shift plus that lowering (an atom's from the DFT code's built-in PBE atom)."}, "check_against_measurements": "On 30 measured transition metals' bond enthalpies (nearly all to F, Cl or methyl, and none of them to Zr or Hf), ωB97M-V is off by a mean of 18 kJ/mol (4.8%), and passes the marks that were set beforehand. Its changes between like molecules are 23% off, and 47 of the 49 clear ones have the right sign. The other methods' mean errors are PBE0-D3(BJ) 3.7%, r²SCAN-D4 6.2%, ωB97M(2) 5.3%, CCSD(T) 3.8% on 25. CCSD(T)'s leaves out 1 case with a free Cu atom or opposed spins, withheld by a rule made after this check showed that such values can be far off.", "check_of_the_search": "Of 139 random reactions that were searched again, with 2.5 times the effort and other random starts, 0 of 263 species and 2 of 32 saddles came out over 4 kJ/mol lower. The largest fall in a barrier was 41 kJ/mol (13%). The reaction enthalpies moved by a mean of 0.1 kJ/mol (0.04%). That leaves out 1 whose repeat hadn't ended.", "products_less_reactants": {"enthalpy_at_298_K_kJ_per_mol": {"ωB97M-V": 314.9, "PBE0-D3(BJ)": 334.2, "r²SCAN-D4": 331.5, "ωB97M(2)": 343.2, "CCSD(T)": 337.4}, "agreement": "The 5 values agree on its sign. They span 28 kJ/mol, or 9% of ωB97M-V's.", "its_parts_kJ_per_mol": {"ωB97M-V electronic energy": 348.7, "spin–orbit shift": -32.0, "PBE0-D3(BJ) zero-point energy": -2.7, "heating to 298 K": 0.8}, "PBE0-D3(BJ)_entropy_at_298_K_J_per_mol_K": 161, "ωB97M-V_Gibbs_energy_at_1_bar_kJ_per_mol": {"298 K": 267, "500 K": 233, "700 K": 199}, "D3(BJ)_dispersion's_part_of_PBE0's_value_kJ_per_mol": 16.5}, "the_broken_bond_in_PBE0-D3(BJ)": {"ligand": "I", "distances_Å": {"Ta–I": 2.642}, "bond_order": 1.03, "relaxed_force_constant_N_per_m": 184, "ligand's_intrinsic_charge_e": -0.25, "ligand's_Bader_charge_e": -0.48, "electronic_energy_to_part_the_unrelaxed_fragments_kJ_per_mol": 391, "their_relaxation_afterwards_kJ_per_mol": {"the rest": -24, "the ligand": 0}}, "ceilings_on_the_rate": {"method": "A rough ceiling, as no path was searched: the equilibrium constant, times the rate at which the two products would rejoin if every collision of hard spheres 5 Å across did so, and at most kT/h. A barrier to rejoining, a change of spin or the need to line up makes the real rate lower, perhaps by powers of ten. It's the forward rate alone, in the high-pressure limit, so a small molecule at a reactor's pressure can be far slower, and a surface far faster. The rates aren't checked against measurements, and an error of 10 kJ/mol changes one 8-fold at 300 °C. The methods share their entropies, whose error can be tenfold too, and isn't in the spread.", "200 °C": {"log10_of_the_rate_per_s": {"ωB97M-V": -16.6, "PBE0-D3(BJ)": -18.7, "r²SCAN-D4": -18.4, "ωB97M(2)": -19.7, "CCSD(T)": -19.1}, "spread_across_methods_in_powers_of_ten": 3.1, "in_ωB97M-V": {"set_by": "the products' parting", "ΔH_kJ_per_mol": 314, "log10_of_the_prefactor_of_exp(−ΔH/RT)_per_s": 18.1}}, "300 °C": {"log10_of_the_rate_per_s": {"ωB97M-V": -10.5, "PBE0-D3(BJ)": -12.3, "r²SCAN-D4": -12.0, "ωB97M(2)": -13.1, "CCSD(T)": -12.6}, "spread_across_methods_in_powers_of_ten": 2.6, "in_ωB97M-V": {"set_by": "the products' parting", "ΔH_kJ_per_mol": 314, "log10_of_the_prefactor_of_exp(−ΔH/RT)_per_s": 18.1}}, "400 °C": {"log10_of_the_rate_per_s": {"ωB97M-V": -6.3, "PBE0-D3(BJ)": -7.8, "r²SCAN-D4": -7.6, "ωB97M(2)": -8.5, "CCSD(T)": -8.0}, "spread_across_methods_in_powers_of_ten": 2.2, "in_ωB97M-V": {"set_by": "the products' parting", "ΔH_kJ_per_mol": 314, "log10_of_the_prefactor_of_exp(−ΔH/RT)_per_s": 18.1}}}, "species": [{"species": "Ta(NtBu)I3", "name": "(tert-butylimido)triiodotantalum", "formula": "C4H9I3NTa", "spin": "singlet", "starts_relaxed": {"by the learned potential": 24, "by DFT, until clearly higher": 3}, "in_PBE0-D3(BJ)": {"bonds_to_the_centre": [{"ligand": "NtBu", "count": 1, "distances_Å": {"Ta–N": 1.732}, "bond_order": 2.18, "relaxed_force_constant_N_per_m": 835, "ligand's_intrinsic_charge_e": -0.19}, {"ligand": "I", "count": 3, "distances_Å": {"Ta–I": 2.641}, "bond_order": 1.03, "relaxed_force_constant_N_per_m": 184, "ligand's_intrinsic_charge_e": -0.25}], "angles_degrees": {"I–Ta–I": [113], "I–Ta–N": [106]}, "centre's_charge_e": {"intrinsic": 0.94, "Bader": 2.1}, "dipole_moment_D": 2.13, "highest_filled_level_eV": -7.4, "orbital_gap_eV": 4.87, "zero_point_energy_kJ_per_mol": 337.6, "entropy_at_298_K_J_per_mol_K": 523, "strongest_harmonic_infrared_bands_[cm⁻¹,km/mol]": [[229, 60], [1339, 257], [3053, 52], [3138, 60], [3140, 45]], "atoms_Å": "Ta 0.000 0.000 0.000; C 0.768 3.838 -0.279; C -0.457 3.047 -0.730; C -1.707 3.533 -0.002; C -0.639 3.155 -2.241; N -0.250 1.667 -0.399; H 0.638 4.896 -0.513; H 0.916 3.735 0.796; H 1.665 3.477 -0.785; H -2.576 2.947 -0.302; H -1.894 4.582 -0.240; H -1.583 3.437 1.077; H 0.242 2.779 -2.761; H -1.503 2.574 -2.565; H -0.794 4.198 -2.526; I 0.128 -1.273 -2.311; I -2.087 -0.708 1.458; I 2.273 -0.075 1.344"}}, {"species": "Ta(NtBu)I2", "name": "(tert-butylimido)diiodotantalum", "formula": "C4H9I2NTa", "spin": "doublet", "⟨S²⟩_in_ωB97M-V": 0.755, "starts_relaxed": {"by the learned potential": 32, "by DFT, until clearly higher": 1}, "in_PBE0-D3(BJ)": {"bonds_to_the_centre": [{"ligand": "NtBu", "count": 1, "distances_Å": {"Ta–N": 1.737}, "bond_order": 2.2, "relaxed_force_constant_N_per_m": 812, "ligand's_intrinsic_charge_e": -0.24}, {"ligand": "I", "count": 2, "distances_Å": {"Ta–I": 2.651}, "bond_order": 0.97, "relaxed_force_constant_N_per_m": 174, "ligand's_intrinsic_charge_e": -0.32}], "angles_degrees": {"I–Ta–I": [136], "I–Ta–N": [112]}, "centre's_charge_e": {"intrinsic": 0.88, "Bader": 1.8}, "centre's_intrinsic_spin_population": 1.15, "dipole_moment_D": 1.7, "highest_filled_level_eV": -6.34, "orbital_gap_eV": 3.61, "zero_point_energy_kJ_per_mol": 334.9, "entropy_at_298_K_J_per_mol_K": 503, "strongest_harmonic_infrared_bands_[cm⁻¹,km/mol]": [[235, 42], [1337, 276], [3051, 60], [3136, 65], [3139, 53]], "atoms_Å": "Ta 0.000 0.000 0.000; C 0.931 -2.312 3.040; C -0.331 -2.278 2.182; C -0.516 -3.611 1.461; C -1.553 -1.963 3.040; N -0.181 -1.247 1.195; H 1.807 -2.516 2.422; H 0.851 -3.093 3.800; H 1.078 -1.354 3.541; H -0.629 -4.419 2.186; H 0.348 -3.827 0.830; H -1.406 -3.584 0.830; H -2.451 -1.917 2.422; H -1.692 -2.735 3.800; H -1.431 -1.001 3.539; I -2.115 1.597 -0.072; I 2.308 -0.192 -1.294"}}, {"species": "I", "name": "iodine atom", "formula": "I", "smiles": "[I]", "spin": "doublet", "⟨S²⟩_in_ωB97M-V": 0.753}], "run_times": ["search over shapes, conformers and spins, with the learned potential OrbMol-v2, 2 runs (17 to 18 atoms): 67 to 84 s each on 4 vCPUs (AMD EPYC).", "PBE0-D3(BJ) relaxations and vibrations, in the DFT code (18 atoms): 767 s on 16 vCPUs (AMD EPYC).", "single points in four functionals, with PBE0's charges and bond orders, in the DFT code (18 atoms): 300 s on 16 vCPUs (Intel Xeon).", "PBE0-D3(BJ) relaxations and vibrations, in the DFT code (17 atoms): 2,128 s on 8 vCPUs (AMD EPYC).", "single points in four functionals, with PBE0's charges and bond orders, in the DFT code (17 atoms): 497 s on 8 vCPUs (AMD EPYC).", "PBE0-D3(BJ) relaxations and vibrations, in the DFT code (1 atoms): 6 s on 4 vCPUs (AMD EPYC).", "single points in four functionals, with PBE0's charges and bond orders, in the DFT code (1 atoms): 7 s on 4 vCPUs (AMD EPYC).", "PBE0 single points without and with spin–orbit coupling, in the DFT code, 2 runs (17 to 18 atoms): 64 to 144 s each on 8 vCPUs (AMD EPYC).", "CCSD(T) in a triple-zeta basis, and MP2 in a quadruple-zeta one, in the DFT code, 2 runs (17 to 18 atoms): 51 to 108 s each on one H200.", "PBE0 single points without and with spin–orbit coupling, in the DFT code (1 atoms): 4 s on 4 vCPUs (AMD EPYC).", "CCSD(T) in a triple-zeta basis, and MP2 in a quadruple-zeta one, in the DFT code (1 atoms): 5 s on 4 vCPUs (AMD EPYC).", "PBE0-D3(BJ) single points of the two unrelaxed fragments, in the DFT code (17 atoms): 56 s on 8 vCPUs (AMD EPYC)."]}